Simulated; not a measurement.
{"step": "B2* → 2 B*", "face": "δ-Ni₂Si(100)", "about": "Part of a survey of atoms and small clusters of C, B, Si and P, some with N or O, which a precursor or co-reactant might leave in the thermal atomic layer deposition of Ni2Si on itself. The slab was cut from the crystal at rev-vdW-DF2's lattice (a = 5.016, b = 3.715, c = 7.040 Å), and is 6.9 Å thick, with its lowest 44% of atoms held and Ni outermost. In rev-vdW-DF2 it had the lowest surface energy, by only 1 to 3%, of 57 endings of 9 low-index faces that aren't polar, each in its smallest cell, at chemical potentials midway between those of the film's equilibria with its two neighbouring solids. In rev-vdW-DF2's tests of this slab with Cl, CO and an adatom, a finer k-mesh than the energies' moved an energy of adsorption by up to 0.007 eV (0.5%), a wider cell (where the site was the same) by 0.009 eV (0.7%), and more held layers by 0.07 eV (5.0%), where the percentages are of those energies' mean size. The film is taken to be this form of the crystal, though it may grow in another, or be amorphous.", "method": "Plane-wave PAW DFT in our DFT code. rev-vdW-DF2 made the structures and vibrations, from starts that learned potentials proposed, and r²SCAN+rVV10, optB88-vdW and RPBE are single points on those structures. optB88-vdW is close kin to rev-vdW-DF2, so their agreement shows little, and RPBE has no dispersion, so it binds large fragments too weakly. A star marks what is adsorbed. Each fragment is alone in its cell on a clean face, where a film that grows is crowded and rough. Energies are electronic, with no zero-point energy unless they say so. The slab is Ni48Si24, with its lowest 32 atoms held, in a cell of 1.05 nm² by 20 Å, with a dipole correction. Its k-mesh is 2×2 shifted for structures and 3×3 for energies, which are extrapolated from a Gaussian smearing of 0.2 eV. Each energy had a search for lower electronic states. rev-vdW-DF2's also tested for a magnet, and the other methods have spin only where it found one. Wavenumbers are with the slab held still, so by the reduced mass the stretch of a bond to one of its atoms is too low, by up to about half where that atom is much the lighter. Reactants and products are each at their lowest found, and apart, from runs that aren't among those timed here. Atoms count as bonded within 1.22 times the sum of their covalent radii plus 0.1 Å, and hollows of different stacking aren't told apart.", "search": "The learned potential PET-MAD began 18 scans and 40 guesses with the bonds half made, and refined the lowest, which it also tried at 24 other places. Another learned potential climbed from 32 copies of the lowest tops. DFT tried 3 of the lowest paths, and a lower one may exist. Moves between sites and conformers are taken to be faster than the step. One calculator jumped between all these structures, which is the likely cause of any warning on its trajectory's energy.", "known_errors": ["Against 15 barriers of small molecules on Ru, Rh, Ir and NiAl, derived from measurements (three are those of functionals that match molecular beams, one of them RPBE), the mean absolute error was 0.41 eV (46% of the mean size) in rev-vdW-DF2, 0.50 (55%) in r²SCAN+rVV10, 0.35 (39%) in optB88-vdW and 0.16 (18%) in RPBE. On average rev-vdW-DF2 put the 7 from the gas 0.56 eV (77%) too low, the 5 splittings on the surface 0.29 eV (31%) too low and the 3 recombinations 0.28 eV (22%) too high. In rev-vdW-DF2, 29 differences between them of over 0.2 eV (0.87 on average) were 58% off, and 86% had the right sign. So rev-vdW-DF2 missed our pass mark (0.2 eV and 25%, with differences under 50% off and 85% right in sign). RPBE met it. Trends between faces are barely tested. No measured case had a halogen, a precursor or a large ligand, or was on Mo or a silicide.", "No measured case had B, Si, P, a bare cluster or a C–C scission, and the error in an energy of formation grows with each atom.", "A random 162 steps were searched again on PET-MAD alone, about three times as hard and from another seed. In rev-vdW-DF2 its top was over 0.1 eV lower (about 14% of a typical barrier) in 24, and that much higher in 11. Only 10 of the lower ones were converged saddles that lead to the products, and those were at most 0.5 eV lower.", "As a test of the program alone, VASP made r²SCAN+rVV10 single points on the same structures for 1099 steps of smaller fragments without spin. Its barriers differed from our DFT code's by a mean 0.004 eV (0.6% of their mean size), and by at most 0.03."], "outcome": "The top is a saddle that was converged on DFT's forces, with a negative curvature along its mode. DFT relaxations from its two sides gave the structures before and after it. Those could stop at 0.05 eV/Å, so either may be a shelf and no true minimum.", "top_above_the_reactants_eV": {"rev-vdW-DF2": 0.41, "r²SCAN+rVV10": 0.57, "optB88-vdW": 0.45, "RPBE": 0.22, "range": "0.35 eV, 85% of their mean size (0.16 eV without RPBE)"}, "reaction_energy_eV": {"rev-vdW-DF2": 0.21, "r²SCAN+rVV10": 0.23, "optB88-vdW": 0.15, "RPBE": 0.13, "range": "0.10 eV, 56% of their mean size (0.08 eV without RPBE)", "signs": "agree"}, "rates": {"about": "By transition-state theory, at kT/h over the highest in free energy of the top and the two sides, with no tunnelling, diffusion or count of equivalent paths. Where two fragments meet, a constant is per site, and is to be multiplied by both coverages. The adsorbate's atoms vibrate harmonically on a rigid slab, with imaginary modes and those under 50 cm⁻¹ raised to that, which understates the entropy of what is loosely bound.", "°C": [200, 300, 400], "forward": {"rev-vdW-DF2_zero_point_change_to_the_top_eV": -0.06, "rev-vdW-DF2_prefactor_over_the_top_at_300_°C_per_s": "8.2e+12", "log10_rate_constant_per_s": {"rev-vdW-DF2": [9.1, 9.8, 10.3], "r²SCAN+rVV10": [7.4, 8.4, 9.1], "optB88-vdW": [8.7, 9.5, 10.0], "RPBE": [11.1, 11.4, 11.7], "range": [3.7, 3.0, 2.6], "range_without_RPBE": [1.7, 1.4, 1.2]}}, "backward": {"rev-vdW-DF2_zero_point_change_to_the_top_eV": -0.04, "rev-vdW-DF2_prefactor_over_the_top_at_300_°C_per_s": "9.9e+12", "log10_rate_constant_per_s": {"rev-vdW-DF2": [11.3, 11.6, 11.9], "r²SCAN+rVV10": [9.7, 10.3, 10.8], "optB88-vdW": [10.1, 10.7, 11.1], "RPBE": [12.4, 12.5, 12.6], "range": [2.7, 2.2, 1.8], "range_without_RPBE": [1.6, 1.3, 1.1]}}}, "in_rev-vdW-DF2": {"apart": {"B2*": "B to 3 Ni and 2 Si (×2)", "B*": "B to 3 Ni and 3 Si"}, "along_the_path": {"before": {"eV_against_the_top_on_the_structures_mesh": -0.43, "parting_B1–B2_Å": 1.58, "bonded": "B to 3 Ni and 2 Si (×2)"}, "top": {"eV_against_the_top_on_the_structures_mesh": 0.0, "parting_B1–B2_Å": 2.18, "bonded": "B to 4 Ni and 1 Si; B to 4 Ni and 2 Si"}, "after": {"eV_against_the_top_on_the_structures_mesh": -0.39, "parting_B1–B2_Å": 3.1, "bonded": "B to 4 Ni and 1 Si; B to 4 Ni and 2 Si"}}, "at_the_top": {"bonds_to_the_slab_Å": {"B1–Ni(s)": [2.0, 2.0, 2.19, 2.2], "B1–Si(s)": [2.07], "B2–Ni(s)": [2.0, 2.07, 2.07, 2.29], "B2–Si(s)": [2.21, 2.21]}, "bader_charge_e": -0.7, "bader_charges_e": {"B1": -0.35, "B2": -0.35}, "work_function_eV": {"clean": 4.95, "with_it": 5.1}, "d_band_centre_of_the_bonded_atoms_when_clean_eV": -1.59, "largest_move_of_a_slab_atom_Å": 0.83, "wavenumbers_cm-1": "102 295 472 485 486 546", "structure_Å": "B1 0.00 0.00 0.53; B2 1.44 1.52 -0.07; Si(s) -0.40 -0.42 -1.46; Ni(s) -0.60 1.71 -0.32; Ni(s) 1.74 -0.51 -0.32; Ni(s) -0.04 -2.15 0.07; Ni(s) -2.14 -0.16 0.07; Ni(s) 1.23 1.29 -2.05; Ni(s) 2.85 3.01 -1.11; Si(s) 0.71 3.58 -0.45; Si(s) 3.53 0.90 -0.45"}}, "doubts": ["Some of these results are doubtful; see the notes after them."], "notes_on_the_results": {"doubts": ["On a rigid slab the saddle has no imaginary mode, so its lowest one is left out of the rates.", "The top moves an atom of the slab by 0.83 Å, so it doesn't simply lie on the face as that was cut.", "The minimum just after the top lies 0.23 eV below the products apart, so the way back from there is that much higher."]}, "run_times": ["a search for a fragment's poses with the learned potential PET-MAD (74 atoms): 181 s on 16 vCPUs (Intel Xeon).", "a search for a step's saddles with the learned potential PET-MAD (74 atoms): 312 s on 16 vCPUs (Intel Xeon).", "rev-vdW-DF2 search for a saddle and its ends in our DFT code, with the learned potential PET-MAD choosing the steps (74 atoms): 996 s on 16 vCPUs (Intel Xeon).", "rev-vdW-DF2 relaxation of a slab in our DFT code (72 atoms): 23 s on 16 vCPUs (AMD EPYC).", "rev-vdW-DF2 single point on a slab in our DFT code, with a search for lower electronic states, 3 runs (72 to 74 atoms): 23 to 330 s each on 16 vCPUs (AMD EPYC).", "r²SCAN+rVV10 single point on a slab in our DFT code, with a search for lower electronic states, 2 runs (72 to 74 atoms): 119 to 187 s each on 16 vCPUs (AMD EPYC, Intel Xeon).", "optB88-vdW single point on a slab in our DFT code, with a search for lower electronic states, 2 runs (72 to 74 atoms): 31 to 63 s each on 16 vCPUs (AMD EPYC, Intel Xeon).", "RPBE single point on a slab in our DFT code, with a search for lower electronic states, 2 runs (72 to 74 atoms): 31 to 39 s each on 16 vCPUs (AMD EPYC, Intel Xeon).", "searches for saddles and their ends with a learned potential, and not DFT (74 atoms): 17 s on one shared H100.", "rev-vdW-DF2 force constants of an adsorbate by finite differences in our DFT code (74 atoms): 198 s on 16 vCPUs (Intel Xeon)."]}